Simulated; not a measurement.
{"material": "La₂Ni₃ on 4H-SiC(0001)", "family": "contacts to silicon carbide", "design": {"semiconductor": "4H-SiC", "face": "(0001)", "contact": "La2Ni3"}, "name": "La₂Ni₃ on 4H-SiC(0001)", "semiconductor": "4H-SiC", "semiconductor_face": "(0001)", "contact": "La2Ni3", "contact_structure": "relaxed from COD 1540869", "contact_space_group": "Cmce", "spin": "none, so any magnetic order is left out", "terminating_element": null, "segregated_element": null, "method": "Periodic cells of alternating semiconductor and contact, each with two interfaces and its own orientation of the contact, which takes the strain. The learned potential PET-MAD chose each cell's endings and arrangement. Our DFT code then relaxed all but the semiconductor's middle in r²SCAN (PAW, 480 eV). A barrier joins r²SCAN's Fermi level to the bulk's HSE06 band edges through the electrostatic potential in that middle, with spin–orbit coupling in the valence edge. It is the named face's, and the interface energy is the mean of that face's and the opposite one's. The interface energy is against the bulk semiconductor and the strained contact, whose strain energy is the learned potential's, at the chemical potentials given, which are in the middle of any range that is left free, and against the pure element for any added atoms. That with no reservoir has each cell at the potentials that favour it least, of those that the two crystals allow. A relaxation has settled once its forces are under 0.12 eV/Å and the next step promises under 0.03 eV, or once they are under 0.35 eV/Å and two steps have gained under 0.03 eV.", "check_against_measurements": {"summary": "This method failed its comparison with measurements on such contacts. Against 8 published barriers of cleanly laid or reacted contacts on bare 6H-SiC, it was 0.39 eV off (root mean square), and 0.18 eV too high on average. Seven more, on oxygen-covered 3C-SiC, were 0.71 eV too low. Over all 15, the difference between two contacts was 0.51 eV off, which is worse than the 0.41 eV of predicting none, and had the right sign in only 12 of 23 pairs that differ by 0.2 eV or more. Most compounds, and interface energies, are unchecked. The calculated gaps are 0.11 to 0.14 eV under the measured ones in Hara's thesis (Kyoto University). So these values are this method's, and aren't known to be a real contact's.", "properties": {}}, "notes": ["with one cell, the barrier is that of the arrangement found, and another search could give a different one", "on this polar face the barrier is rough, as the potential's slope in the semiconductor's middle is followed in a straight line to the face", "every interface is clean and at 0 K; the search lets the outer 3 to 4 Å of each crystal mix, which for a reactive metal can take up most or all of the contact, as that may be only 11 Å thick", "the search is short and can miss the lowest arrangement, and the barriers have no image lowering or band bending", "the k-mesh is shifted to leave out the zone's centre, so states at a band's very edge aren't sampled; a negative barrier means that the Fermi level lies in the band, and its size is rough", "VASP supplied the band edges' small steps from the k-mesh to the true extrema, and the spin–orbit shift", "the search could add or remove outer atoms, so the element that meets the contact needn't be the one that usually ends this face"], "electron_barrier_eV": 1.19, "hole_barrier_eV": 1.95, "hse06_band_gap_eV": 3.14, "interface_energy_J_per_m2": 0.99, "interface_energy_with_no_reservoir_J_per_m2": 1.41, "values_are": "means over the cells", "cells_without_a_result": 0, "barrier_standard_error_eV": 0.27, "barrier_standard_error_is": "from the 0.27 eV by which such a contact's cells usually scatter", "chemical_potentials_against_the_elements_eV": {"Si": -0.36, "C": -0.36, "La": -0.34, "Ni": -0.23}, "cells": [{"contact_face": "(010)", "contact_strains_percent": [0.8, -7.0], "area_angstrom2": 73.7, "formula": "C72La24Ni39Si81", "electron_barrier_eV": 1.19, "hole_barrier_eV": 1.95, "interface_energy_J_per_m2": 0.99, "rough_electron_barrier_at_the_opposite_face_eV": 1.25, "k_mesh": [4, 4, 1], "largest_force_eV_per_angstrom": 0.058, "relaxation_settled": true, "thickest_mixed_layer_angstrom": 0.3, "contact_atoms": 63, "contact_atoms_over_3.6_angstrom_from_the_semiconductors": 40, "structure_from_the_learned_potential": {"lattice_angstrom": [[9.227, 0.0, 0.0], [-4.614, 7.991, 0.0], [1.953, 0.097, 37.269]], "species": ["La", "La", "La", "La", "Ni", "Ni", "Ni", "Ni", "Ni", "Ni", "Ni", "Ni", "Si", "Si", "Si", "Si", "Si", "Si", "Si", "Si", "Si", "Ni", "C", "C", "C", "C", "C", "C", "C", "C", "C", "Si", "Si", "Si", "Si", "Si", "Si", "Si", "Si", "Si", "C", "C", "C", "C", "C", "C", "C", "C", "C", "Si", "Si", "Si", "Si", "Si", "Si", "Si", "Si", "Si", "C", "C", "C", "C", "C", "C", "C", "C", "C", "Si", "Si", "Si", "Si", "Si", "Si", "Si", "Si", "Si", "C", "C", "C", "C", "C", "C", "C", "C", "C", "Si", "Si", "Si", "Si", "Si", "Si", "Si", "Si", "Si", "C", "C", "C", "C", "C", "C", "C", "C", "C", "Si", "Si", "Si", "Si", "Si", "Si", "Si", "Si", "Si", "C", "C", "C", "C", "C", "C", "C", "C", "C", "Si", "Si", "Si", "Si", "Si", "Si", "Si", "Si", "Si", "C", "C", "C", "C", "C", "C", "C", "C", "C", "Si", "Si", "Si", "Si", "Si", "Si", "Si", "Si", "Si", "C", "C", "C", "C", "C", "C", "C", "C", "C", "Si", "Si", "Si", "Si", "Si", "Si", "Si", "Si", "Si", "Ni", "Ni", "Ni", "Ni", "Ni", "Ni", "La", "La", "La", "La", "La", "La", "La", "La", "Ni", "Ni", "Ni", "Ni", "Ni", "Ni", "Ni", "Ni", "Ni", "Ni", "Ni", "Ni", "La", "La", "La", "La", "La", "La", "La", "La", "Ni", "Ni", "Ni", "Ni", "Ni", "Ni", "Ni", "Ni", "Ni", "Ni", "Ni", "Ni", "La", "La", "La", "La"], "cartesian_positions_angstrom": [[1.973, 6.15, -12.638], [1.047, 2.875, -12.626], [-1.291, 7.158, -12.486], [4.603, 2.37, -12.318], [6.449, 4.834, -11.592], [8.428, 0.468, -11.415], [4.726, 6.299, -11.12], [7.543, 2.647, -11.146], [-0.307, 4.83, -11.087], [1.576, 0.664, -11.055], [6.049, 0.334, -11.031], [3.225, 4.317, -11.002], [2.614, 2.324, -9.94], [0.353, 6.686, -9.91], [2.989, 6.969, -9.831], [0.022, 1.917, -9.822], [1.437, 4.483, -9.73], [-2.848, 6.897, -9.746], [4.952, 4.38, -9.694], [5.956, 2.018, -9.636], [-1.79, 4.296, -9.616], [3.84, 0.556, -9.608], [3.038, 1.803, -7.992], [-0.002, 7.087, -7.958], [3.085, 7.092, -7.913], [-0.013, 1.779, -7.914], [-3.056, 7.067, -7.868], [1.523, 4.451, -7.833], [4.641, 4.447, -7.822], [6.157, 1.806, -7.789], [-1.545, 4.413, -7.779], [4.608, 0.896, -7.293], [1.531, 0.88, -7.3], [7.692, 0.881, -7.266], [3.083, 3.562, -7.264], [1.546, 6.23, -7.249], [4.618, 6.219, -7.241], [-1.518, 6.205, -7.23], [0.006, 3.535, -7.214], [6.146, 3.555, -7.138], [1.537, 6.224, -5.358], [4.598, 0.883, -5.382], [3.078, 3.547, -5.366], [4.613, 6.22, -5.35], [7.693, 0.884, -5.366], [6.151, 3.553, -5.289], [-1.527, 6.214, -5.346], [1.538, 0.887, -5.387], [0.003, 3.543, -5.337], [3.077, 7.106, -4.722], [6.147, 1.765, -4.723], [4.607, 4.443, -4.711], [-3.073, 7.106, -4.728], [0.003, 1.767, -4.725], [-1.53, 4.439, -4.704], [0.001, 7.107, -4.722], [3.07, 1.773, -4.733], [1.541, 4.439, -4.725], [3.076, 7.103, -2.836], [6.152, 1.776, -2.836], [4.614, 4.44, -2.836], [-3.076, 7.103, -2.836], [0.0, 1.776, -2.836], [-1.538, 4.44, -2.836], [0.0, 7.103, -2.836], [3.076, 1.776, -2.836], [1.538, 4.44, -2.836], [0.0, 0.0, -2.205], [7.69, 2.664, -2.205], [6.152, 5.327, -2.205], [-1.538, 7.991, -2.205], [1.538, 2.664, -2.205], [0.0, 5.327, -2.205], [1.538, 7.991, -2.205], [4.614, 2.664, -2.205], [3.076, 5.327, -2.205], [0.0, 0.0, -0.312], [7.69, 2.664, -0.312], [6.152, 5.327, -0.312], [-1.538, 7.991, -0.312], [1.538, 2.664, -0.312], [0.0, 5.327, -0.312], [1.538, 7.991, -0.312], [4.614, 2.664, -0.312], [3.076, 5.327, -0.312], [3.076, 7.103, 0.312], [6.152, 1.776, 0.312], [4.614, 4.44, 0.312], [-3.076, 7.103, 0.312], [0.0, 1.776, 0.312], [-1.538, 4.44, 0.312], [0.0, 7.103, 0.312], [3.076, 1.776, 0.312], [1.538, 4.44, 0.312], [3.076, 7.103, 2.199], [6.152, 1.776, 2.199], [4.614, 4.44, 2.199], [-3.076, 7.103, 2.199], [0.0, 1.776, 2.199], [-1.538, 4.44, 2.199], [0.0, 7.103, 2.199], [3.076, 1.776, 2.199], [1.538, 4.44, 2.199], [1.538, 6.215, 2.83], [4.614, 0.888, 2.83], [3.076, 3.552, 2.83], [4.614, 6.215, 2.83], [7.69, 0.888, 2.83], [6.152, 3.552, 2.83], [-1.538, 6.215, 2.83], [1.538, 0.888, 2.83], [0.0, 3.552, 2.83], [1.537, 6.221, 4.728], [4.615, 0.886, 4.725], [3.078, 3.55, 4.729], [4.618, 6.221, 4.734], [7.69, 0.89, 4.72], [6.154, 3.552, 4.725], [-1.54, 6.221, 4.738], [1.538, 0.884, 4.733], [-0.005, 3.551, 4.728], [3.078, 7.11, 5.345], [6.153, 1.775, 5.337], [4.62, 4.442, 5.342], [-3.074, 7.105, 5.373], [-0.002, 1.771, 5.345], [-1.542, 4.445, 5.352], [-0.003, 7.108, 5.358], [3.08, 1.768, 5.346], [1.535, 4.442, 5.332], [1.534, 4.444, 7.213], [6.155, 1.776, 7.221], [4.62, 4.443, 7.235], [-0.004, 1.769, 7.239], [3.077, 7.113, 7.238], [3.084, 1.762, 7.242], [-1.546, 4.449, 7.253], [-0.003, 7.11, 7.262], [-3.074, 7.106, 7.3], [1.544, 2.666, 7.816], [3.074, 5.332, 7.823], [7.681, 2.666, 7.847], [4.624, 2.662, 7.842], [0.004, 5.33, 7.862], [1.54, 8.001, 7.869], [4.604, 7.99, 7.9], [6.143, 5.326, 7.909], [-1.529, 7.99, 7.932], [1.558, 2.665, 9.678], [3.065, 5.333, 9.691], [7.675, 2.672, 9.722], [4.636, 2.658, 9.728], [1.539, 8.009, 9.764], [0.015, 5.329, 9.772], [4.584, 7.986, 9.855], [6.123, 5.321, 9.864], [-1.52, 7.985, 9.901], [0.011, 1.811, 10.302], [1.565, 4.437, 10.336], [-1.512, 4.444, 10.379], [3.1, 1.829, 10.384], [4.537, 4.407, 10.386], [6.148, 1.78, 10.473], [3.018, 7.066, 10.44], [0.076, 7.072, 10.492], [-3.102, 7.105, 10.515], [1.467, 2.664, 11.849], [-1.374, 2.745, 11.882], [3.07, 5.326, 11.995], [1.496, 7.258, 12.353], [3.899, 3.019, 12.275], [5.763, 1.598, 12.76], [6.068, 5.025, 12.934], [8.905, 0.468, 13.075], [3.107, 0.141, 12.967], [0.252, 4.746, 13.203], [3.785, 6.02, 15.055], [6.618, 2.489, 14.917], [0.758, 7.367, 15.179], [2.856, 2.835, 14.778], [1.073, 0.596, 15.579], [-1.062, 4.752, 15.716], [0.068, 2.679, 15.799], [-2.33, 6.641, 15.371], [1.21, 4.694, 16.516], [3.388, 0.626, 16.539], [8.065, 0.644, 16.531], [5.816, 4.682, 16.494], [2.316, 6.659, 17.489], [4.636, 2.656, 17.219], [5.793, 0.712, 17.54], [3.486, 4.636, 17.383], [-1.598, 3.041, 18.095], [-3.948, 7.058, 17.937], [1.754, 2.286, 18.018], [-0.702, 6.306, 18.019], [7.492, 0.306, 19.974], [5.13, 4.279, 19.856], [4.15, 1.034, 19.963], [1.754, 5.043, 19.882], [0.024, 2.663, 20.588], [-2.299, 6.642, 20.484], [-1.147, 4.651, 20.572], [1.181, 0.662, 20.526], [-0.024, 6.664, 21.475], [2.298, 2.614, 21.456], [6.981, 2.687, 21.57], [4.687, 6.676, 21.458], [5.798, 0.665, 22.351], [3.48, 4.644, 22.116], [4.618, 2.632, 22.296], [2.341, 6.665, 22.203], [-2.806, 4.981, 22.978], [-0.445, 1.098, 23.052], [0.536, 4.375, 23.013], [2.727, 0.149, 22.97]]}, "structure_relaxed_in_r2scan": {"lattice_angstrom": [[9.227, 0.0, 0.0], [-4.614, 7.991, 0.0], [1.935, 0.037, 37.481]], "species": ["La", "La", "La", "La", "Ni", "Ni", "Ni", "Ni", "Ni", "Ni", "Ni", "Ni", "Si", "Si", "Si", "Si", "Si", "Si", "Si", "Si", "Si", "Ni", "C", "C", "C", "C", "C", "C", "C", "C", "C", "Si", "Si", "Si", "Si", "Si", "Si", "Si", "Si", "Si", "C", "C", "C", "C", "C", "C", "C", "C", "C", "Si", "Si", "Si", "Si", "Si", "Si", "Si", "Si", "Si", "C", "C", "C", "C", "C", "C", "C", "C", "C", "Si", "Si", "Si", "Si", "Si", "Si", "Si", "Si", "Si", "C", "C", "C", "C", "C", "C", "C", "C", "C", "Si", "Si", "Si", "Si", "Si", "Si", "Si", "Si", "Si", "C", "C", "C", "C", "C", "C", "C", "C", "C", "Si", "Si", "Si", "Si", "Si", "Si", "Si", "Si", "Si", "C", "C", "C", "C", "C", "C", "C", "C", "C", "Si", "Si", "Si", "Si", "Si", "Si", "Si", "Si", "Si", "C", "C", "C", "C", "C", "C", "C", "C", "C", "Si", "Si", "Si", "Si", "Si", "Si", "Si", "Si", "Si", "C", "C", "C", "C", "C", "C", "C", "C", "C", "Si", "Si", "Si", "Si", "Si", "Si", "Si", "Si", "Si", "Ni", "Ni", "Ni", "Ni", "Ni", "Ni", "La", "La", "La", "La", "La", "La", "La", "La", "Ni", "Ni", "Ni", "Ni", "Ni", "Ni", "Ni", "Ni", "Ni", "Ni", "Ni", "Ni", "La", "La", "La", "La", "La", "La", "La", "La", "Ni", "Ni", "Ni", "Ni", "Ni", "Ni", "Ni", "Ni", "Ni", "Ni", "Ni", "Ni", "La", "La", "La", "La"], "cartesian_positions_angstrom": [[1.971, 6.169, -12.689], [1.02, 2.944, -12.611], [-1.302, 7.133, -12.458], [4.603, 2.37, -12.32], [6.463, 4.846, -11.675], [8.41, 0.455, -11.424], [4.716, 6.299, -11.143], [7.588, 2.655, -11.168], [-0.323, 4.874, -11.06], [1.552, 0.651, -11.028], [6.048, 0.353, -11.019], [3.232, 4.338, -10.97], [2.59, 2.343, -9.975], [0.38, 6.713, -9.896], [2.956, 6.917, -9.834], [0.021, 1.898, -9.82], [1.441, 4.521, -9.716], [-2.883, 6.89, -9.734], [4.974, 4.444, -9.693], [5.983, 2.032, -9.634], [-1.812, 4.281, -9.627], [3.851, 0.601, -9.634], [3.046, 1.808, -7.988], [0.007, 7.09, -7.94], [3.084, 7.085, -7.917], [-0.009, 1.777, -7.917], [-3.054, 7.067, -7.864], [1.52, 4.45, -7.828], [4.647, 4.445, -7.82], [6.164, 1.814, -7.795], [-1.548, 4.412, -7.786], [4.611, 0.902, -7.3], [1.537, 0.885, -7.306], [7.696, 0.877, -7.279], [3.084, 3.563, -7.269], [1.548, 6.228, -7.24], [4.618, 6.216, -7.24], [-1.515, 6.203, -7.234], [0.004, 3.535, -7.22], [6.149, 3.56, -7.133], [1.538, 6.222, -5.347], [4.601, 0.884, -5.379], [3.079, 3.547, -5.363], [4.613, 6.218, -5.344], [7.694, 0.881, -5.367], [6.151, 3.552, -5.283], [-1.527, 6.212, -5.343], [1.539, 0.886, -5.385], [0.002, 3.542, -5.335], [3.078, 7.106, -4.723], [6.149, 1.764, -4.726], [4.607, 4.442, -4.714], [-3.072, 7.105, -4.732], [0.003, 1.766, -4.73], [-1.53, 4.438, -4.708], [0.0, 7.107, -4.725], [3.071, 1.773, -4.737], [1.541, 4.437, -4.728], [3.076, 7.103, -2.836], [6.152, 1.776, -2.836], [4.614, 4.44, -2.836], [-3.076, 7.103, -2.836], [0.0, 1.776, -2.836], [-1.538, 4.44, -2.836], [0.0, 7.103, -2.836], [3.076, 1.776, -2.836], [1.538, 4.44, -2.836], [0.0, 0.0, -2.205], [7.69, 2.664, -2.205], [6.152, 5.327, -2.205], [-1.538, 7.991, -2.205], [1.538, 2.664, -2.205], [0.0, 5.327, -2.205], [1.538, 7.991, -2.205], [4.614, 2.664, -2.205], [3.076, 5.327, -2.205], [0.0, 0.0, -0.312], [7.69, 2.664, -0.312], [6.152, 5.327, -0.312], [-1.538, 7.991, -0.312], [1.538, 2.664, -0.312], [0.0, 5.327, -0.312], [1.538, 7.991, -0.312], [4.614, 2.664, -0.312], [3.076, 5.327, -0.312], [3.076, 7.103, 0.312], [6.152, 1.776, 0.312], [4.614, 4.44, 0.312], [-3.076, 7.103, 0.312], [0.0, 1.776, 0.312], [-1.538, 4.44, 0.312], [0.0, 7.103, 0.312], [3.076, 1.776, 0.312], [1.538, 4.44, 0.312], [3.076, 7.103, 2.199], [6.152, 1.776, 2.199], [4.614, 4.44, 2.199], [-3.076, 7.103, 2.199], [0.0, 1.776, 2.199], [-1.538, 4.44, 2.199], [0.0, 7.103, 2.199], [3.076, 1.776, 2.199], [1.538, 4.44, 2.199], [1.538, 6.215, 2.83], [4.614, 0.888, 2.83], [3.076, 3.552, 2.83], [4.614, 6.215, 2.83], [7.69, 0.888, 2.83], [6.152, 3.552, 2.83], [-1.538, 6.215, 2.83], [1.538, 0.888, 2.83], [0.0, 3.552, 2.83], [1.538, 6.219, 4.723], [4.616, 0.884, 4.718], [3.079, 3.548, 4.722], [4.619, 6.218, 4.731], [7.69, 0.886, 4.716], [6.154, 3.55, 4.719], [-1.539, 6.218, 4.732], [1.54, 0.882, 4.728], [-0.004, 3.549, 4.722], [3.078, 7.108, 5.344], [6.153, 1.772, 5.334], [4.62, 4.439, 5.341], [-3.073, 7.104, 5.373], [-0.002, 1.768, 5.34], [-1.542, 4.442, 5.348], [-0.002, 7.106, 5.355], [3.082, 1.765, 5.342], [1.536, 4.44, 5.327], [1.536, 4.439, 7.2], [6.155, 1.77, 7.214], [4.621, 4.438, 7.227], [-0.003, 1.764, 7.226], [3.079, 7.109, 7.234], [3.086, 1.758, 7.228], [-1.545, 4.444, 7.239], [-0.001, 7.106, 7.252], [-3.071, 7.104, 7.294], [1.547, 2.659, 7.801], [3.075, 5.326, 7.814], [7.683, 2.662, 7.838], [4.623, 2.657, 7.84], [0.004, 5.324, 7.852], [1.54, 7.996, 7.87], [4.606, 7.987, 7.902], [6.145, 5.32, 7.908], [-1.525, 7.989, 7.933], [1.565, 2.66, 9.653], [3.069, 5.324, 9.676], [7.681, 2.673, 9.7], [4.642, 2.65, 9.724], [1.545, 8.009, 9.761], [0.016, 5.324, 9.742], [4.593, 7.987, 9.846], [6.131, 5.316, 9.842], [-1.513, 7.986, 9.883], [0.02, 1.819, 10.289], [1.558, 4.429, 10.32], [-1.504, 4.45, 10.383], [3.093, 1.825, 10.38], [4.544, 4.406, 10.365], [6.162, 1.783, 10.461], [3.026, 7.058, 10.413], [0.069, 7.056, 10.483], [-3.091, 7.097, 10.522], [1.471, 2.69, 11.865], [-1.365, 2.738, 11.865], [3.062, 5.312, 11.966], [1.499, 7.253, 12.364], [3.899, 3.001, 12.286], [5.777, 1.602, 12.761], [6.079, 5.01, 12.914], [8.924, 0.477, 13.007], [3.122, 0.133, 12.958], [0.251, 4.809, 13.132], [3.824, 6.105, 15.014], [6.62, 2.432, 14.886], [0.735, 7.34, 15.223], [2.855, 2.883, 14.747], [1.039, 0.642, 15.612], [-1.035, 4.82, 15.705], [0.053, 2.738, 15.911], [-2.384, 6.685, 15.393], [1.269, 4.744, 16.527], [3.369, 0.646, 16.522], [8.064, 0.672, 16.596], [5.824, 4.669, 16.414], [2.371, 6.689, 17.586], [4.633, 2.66, 17.162], [5.706, 0.675, 17.615], [3.559, 4.668, 17.463], [-1.718, 3.012, 18.109], [-3.925, 7.06, 17.94], [1.761, 2.371, 18.021], [-0.64, 6.254, 18.054], [7.515, 0.286, 20.084], [5.159, 4.339, 19.993], [4.11, 1.049, 20.054], [1.737, 5.036, 20.048], [-0.016, 2.675, 20.62], [-2.258, 6.694, 20.589], [-1.176, 4.662, 20.737], [1.172, 0.684, 20.623], [-0.015, 6.654, 21.622], [2.281, 2.64, 21.571], [6.925, 2.663, 21.63], [4.712, 6.689, 21.58], [5.752, 0.659, 22.476], [3.507, 4.66, 22.215], [4.579, 2.616, 22.453], [2.352, 6.678, 22.34], [-2.826, 4.972, 23.127], [-0.492, 1.092, 23.16], [0.531, 4.33, 23.193], [2.766, 0.19, 23.129]]}}], "notes_on_the_results": {"notes": ["the search could add or remove atoms at the chemical potentials given, as if from a reservoir, and the interface energy includes what that gained; had the two crystals been their only source, with pure elements left over, the same cells would give 1.41 J/m², or less if those elements reacted in turn"]}, "run_times": ["structure search with the learned potential PET-MAD (216 atoms): 601 s on 16 vCPUs (Intel Xeon).", "r²SCAN relaxation in our DFT code (216 atoms): 223 s on 16 vCPUs (AMD EPYC).", "r²SCAN single point in our DFT code (216 atoms): 3,327 s on 16 vCPUs (Intel Xeon)."]}